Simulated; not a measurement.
{"formula": "CaZn2Al2", "space_group": "I4/mmm", "property": "surface energy and work function", "of": {"face": "(1 1 2)", "termination": "Zn, with CaAl2 at 0.56 Å beneath it as cut"}, "method": {"name": "r²SCAN on a slab", "program": "dft", "known_error": "In our r²SCAN tests, work functions were 0.2 eV too low on average and up to 0.7 (37 faces of 16 crystals), and five elements' mean surface energies within 21% of measurement; compounds' are untested."}, "notes": ["The surface stress is rough: in our test on one face of a metal, it went from 0.8 to 1.9 N/m with the mesh and the thickness.", "The cut breaks 10.9 Ca–Al (3.48 Å), 10.9 Ca–Zn (3.16 Å), 10.9 Zn–Al (2.59 Å) and 5.4 Al–Al (2.91 Å) bonds per nm², for the two new faces together.", "The slab is bare and stoichiometric. A learned potential (PET-OMat) chose its cut and starting positions, from which r²SCAN relaxed it. A reconstruction may have been missed, and no other thickness was tried."], "structure": {"cell": {"a": 4.11, "c": 11.241}, "sites": [["Ca", "2a", 0, 0, 0], ["Zn", "4e", 0, 0, 0.3908], ["Al", "4d", 0, 0.5, 0.25]], "relaxed_in": "r²SCAN", "starting_structure": "a calculated one from the Materials Project", "slab": {"atoms": 30, "thickness_A": 15.5, "surface_cell": {"a": 5.81, "b": 6.33, "gamma": 90.0}}}, "values": {"surface_energy_J_per_m2": 1.02, "work_function_eV": 3.86, "tensile_surface_stress_averaged_over_directions_N_per_m": 0.7, "outer_atoms_move_out_from_slab_middle_A": {"Zn": -0.16}}, "ground_state": {"method": "r²SCAN", "program": "dft", "energy_above_hull_meV_per_atom": 0, "magnetic_order": "none"}, "run_times": {"this_property": ["The learned potential PET-OMat, first guess at the structure, which DFT may not use (5 atoms): 8 s on 4 vCPUs (Intel Xeon).", "The learned potential PET-OMat, screening and relaxations of candidate slabs, 3 runs (at most 112 atoms): from 28 s (1 face) to 3.8 min (12 faces) on 16 vCPUs (AMD EPYC), summing to 4.8 min.", "r²SCAN relaxation in a fixed cell, 5 runs (cell with vacuum): from 9 s (15 atoms, 81 k-points, 5 steps) to 51 s (20 atoms, 81 k-points, 5 steps) on 16 vCPUs (AMD EPYC), summing to 3.0 min.", "r²SCAN single point, 6 runs: from 20 s (10 atoms, 1,190 k-points) to 48 s (20 atoms, 196 k-points, cell with vacuum) on 16 vCPUs (AMD EPYC), summing to 3.6 min.", "r²SCAN single point, 4 runs: from 30 s (5 atoms, 2,352 k-points) to 53 s (5 atoms, 2,340 k-points) on 4 vCPUs (AMD EPYC), summing to 2.6 min.", "Together these used 3.2 vCPU-hours.", "These runs were for 5 cuts of its faces together."]}}